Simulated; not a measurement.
{"formula": "RbBi(SCN)4", "space_group": "P2_12_12", "property": "lattice thermal conductivity", "of": {"temperature_K": 300}, "method": {"name": "the phonons' Boltzmann equation with three-phonon, four-phonon and isotope scattering, and wave-like tunnelling between branches, on forces from r²SCAN", "program": "The DFT code, phono3py 4.13 and FourPhonon 1.3, with our own scripts for the force constants", "known_error": "In our tests near 300 K, some in PBEsol, crystals that were too anharmonic for this method or had imaginary modes came out at 0.3 to 4 times the measured value."}, "notes": ["An element's sites are numbered in the order in which the structure lists them.", "Wavevectors q are in the reciprocal axes of the conventional cell.", "The vibrations are calculated without spin–orbit coupling, which can shift them with such heavy atoms.", "The remaining notes are on the crystal's structure and ground state.", "Without spin–orbit coupling, the gap in r²SCAN of a compound of Pb, Bi or Po can be far wider than the real one, as it is in PbTe and Bi₂Te₃.", "With spin–orbit coupling a gap in r²SCAN is usually too narrow, so it needn't be nearer the real one than the gap without."], "caution": "Some of these results are doubtful; see the notes after them.", "structure": {"cell": {"a": 7.886, "b": 11.153, "c": 6.583}, "sites": [["Rb", "2a", 0, 0, 0.1547], ["Bi", "2b", 0, 0.5, 0.5347], ["C", "4c", 0.0427, 0.3657, 0.9444], ["C", "4c", 0.196, 0.7562, 0.614], ["N", "4c", 0.1263, 0.4001, 0.8056], ["N", "4c", 0.2161, 0.6516, 0.598], ["S", "4c", 0.0744, 0.6796, 0.1275], ["S", "4c", 0.1645, 0.8987, 0.6387]], "relaxed_in": "r²SCAN", "starting_structure": "a measured one from the Crystallography Open Database"}, "values": {"conductivity_W_per_m_K": null}, "ground_state": {"method": "r²SCAN", "program": "dft", "energy_above_hull_meV_per_atom": 250, "magnetic_order": "none"}, "notes_on_the_results": {"notes": ["The conductivity isn't settled, since the calculation gives its phonons a mean width of 13.1% of their frequencies, which is too wide for the method, whose limit is 8%. That width may be the method's error, since the crystal has stiff bonds, with phonons up to 2102 cm⁻¹, and where such bonds swing, as in a molecular ion, this method can overstate four-phonon scattering. Without four-phonon scattering, whose calculated rates are unsure once they are so high, the mean width would be 5.6%. The fitted force constants give no imaginary phonon.", "The solution itself came to 0.49 W/(m K), as a mean over directions. That and the figures below may be far off, and count as no values. In our tests, crystals that were too anharmonic mostly came out at 0.4 to 0.9 times their measured conductivities, but CuI at 4 times. The force constants were fitted to the forces in 70 randomly displaced supercells, with Born charges found by perturbation theory with r²SCAN.", "By direction, the solution came to 0.35 W/(m K) along a, 0.60 along b and 0.51 along c.", "The heat capacity is 1.49 MJ/(m³ K). In displacements as large as classical thermal motion's, the cubic forces are 16% of the harmonic ones. The strongest bonds set that figure, which says little of a loosely held atom. Over all the modes, most of which carry little heat, the phonons' widths are on average 13.1% of their frequencies, and would be 5.6% without four-phonon scattering. Four-phonon collisions make 35% of the scattering of those that carry the heat.", "Half of the heat is carried by phonons below 24 cm⁻¹, and nine tenths below 71, in a spectrum that reaches 2102 and whose widest gap runs from 852 to 2006. Half is carried by free paths of over 4.6 nm, in modes that hold 0.77% of the heat capacity. Half is carried by phonons that are faster than 1.4 km/s, and half by those that live longer than 2.8 ps. These medians follow whichever modes still carry the heat, so more scattering can raise them.", "By frequency, in steps of 20 cm⁻¹ from zero, the shares of the heat are 37, 43, 8, 4, 2, 2 and 1%, with 4% above 140. By branch, counted from the lowest at each wavevector, the first 6 carry 26, 30, 18, 5, 3 and 1%, and the other 78 together 17%.", "These are the 8 modes with the largest shares of the heat on this mesh of 175 wavevectors, each with its number of equivalent wavevectors, its frequency, speed and lifetime, and their joint share: branch 2 at q = (1/5, 0, 0), ×2, 16 cm⁻¹, 1.8 km/s, 12 ps, 4.2%; branch 2 at q = (0, 1/5, 0), ×2, 11 cm⁻¹, 1.8 km/s, 18 ps, 3.8%; branch 3 at q = (0, 1/5, 0), ×2, 20 cm⁻¹, 2.9 km/s, 5.5 ps, 3.3%; branch 2 at q = (1/5, 1/5, 1/7), ×8, 23 cm⁻¹, 1.7 km/s, 3.8 ps, 3.2%; branch 3 at q = (0, 0, 1/7), ×2, 19 cm⁻¹, 2.6 km/s, 4.5 ps, 2.8%; branch 3 at q = (0, 1/5, 1/7), ×4, 24 cm⁻¹, 2.5 km/s, 2.8 ps, 2.7%; branch 1 at q = (0, 0, 1/7), ×2, 10 cm⁻¹, 1.6 km/s, 11 ps, 2.6%; branch 2 at q = (0, 1/5, 1/7), ×4, 19 cm⁻¹, 2.0 km/s, 4.2 ps, 2.5%. The modes nearest Γ also stand for the longer waves that the mesh misses, so their shares, and those of the lowest frequencies, depend on the mesh. The four-phonon rates are sampled at random, so the lifetime and share of a mode that is scattered mostly that way can be far off.", "It would be 21% higher without four-phonon scattering, the same with one isotope of each element, and the same by relaxation times. Tunnelling between modes gives 66% of it, or 0.32 W/(m K), which is left out of the shares of the heat above. Our own correction for the longest sound waves, which phono3py's mesh samples poorly, gives 6% of the conductivity. In grains of 100 nm, whose walls scatter every phonon, it is 0.48 W/(m K), or 98% as much. That includes 0.33 W/(m K) of tunnelling, which was calculated again with the walls' scattering added to the modes' widths. Of the heat in those grains, tunnelling aside, half is carried below 24 cm⁻¹ and nine tenths below 76, and the lowest three branches carry 72%. With tunnelling, the conductivity within such a grain is 0.34 W/(m K) along a, 0.59 along b and 0.50 along c. Tunnelling isn't calculated again for the mean values without four-phonon scattering and with one isotope of each element, but is held at 0.32 W/(m K).", "By the fitted force constants, the lowest optical mode at Γ is 31 cm⁻¹, moving the atoms mostly along c, with 49% of its kinetic energy on Bi, 26% on Rb and 13% on S; and the lowest mode of the waves that double the cell, at q = (0, 1/2, 0), is 18 cm⁻¹, moving the atoms mostly along c, with 43% of its kinetic energy on Bi, 21% on S (11% on S1 and 10% on S2), 18% on Rb and 10% on N. Under 40 cm⁻¹ the fit can be off by tens of cm⁻¹, and can hide a weak instability. A mode can be low because its atoms are heavy, so these shares needn't show which atom is held most loosely.", "At 300 K its phonons are strongly damped. Heat then also shifts their frequencies, which is left out, and can change the value by a third or more. The widths and the four-phonon share may be too high, and the conductivity too low, since the crystal has stiff bonds, with phonons up to 2102 cm⁻¹, and where such bonds swing, as in a molecular ion, this method can overstate four-phonon scattering.", "A separate calculation of its harmonic spectrum, by frozen waves, found no imaginary mode at its own wavevectors.", "The remaining notes are on the crystal's structure and ground state.", "The crystal's relaxation moved far from the starting structure."]}, "run_times": {"this_property": ["Drawing of randomly displaced supercells: 4 s on 4 vCPUs (AMD EPYC).", "r²SCAN single point, 74 runs: from 7 s (84 atoms, 4 k-points) to 81 s (140 atoms, 6 k-points) on 16 vCPUs, summing to 31 min.", "r²SCAN DFPT permittivity and Born charges with their ground state (28 atoms, 18 k-points, further k-points of its own for the field's response): 37 s on 16 vCPUs (Intel Xeon).", "phono3py and FourPhonon, phonon Boltzmann transport with three-phonon scattering and randomly sampled four-phonon processes, after a fit of force constants to given forces (28 atoms, 175 three-phonon q-points): 7.0 min on 16 vCPUs (AMD EPYC).", "Together these used 10 vCPU-hours."]}}